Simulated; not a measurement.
{"formula": "CuAgZn2", "space_group": "P4/mmm", "property": "surface energy and work function", "of": {"face": "(1 0 0)", "terminations": ["CuAg, with 2 Zn at 1.47 Å beneath it as cut", "2 Zn, with CuAg at 1.47 Å beneath it as cut"]}, "method": {"name": "r²SCAN on a slab", "program": "dft", "known_error": "In our r²SCAN tests, work functions were 0.2 eV too low on average and up to 0.7 (37 faces of 16 crystals), and five elements' mean surface energies within 21% of measurement; compounds' are untested."}, "notes": ["The surface stress is rough: in our test on one face of a metal, it went from 0.8 to 1.9 N/m with the mesh and the thickness.", "The slab's two sides differ, so its energy and stress are their means, and any pair of numbers is in the order of the terminations.", "The slab is bare and stoichiometric. A learned potential (PET-OMat) chose its cut and starting positions, from which r²SCAN relaxed it, with its middle held. A reconstruction may have been missed, and no other thickness was tried."], "values": {"mean_surface_energy_J_per_m2": 1.37, "work_function_eV": [4.24, 3.87], "mean_tensile_surface_stress_averaged_over_directions_N_per_m": 0.9, "outer_atoms_move_out_from_slab_middle_A": [{"Cu": -0.16, "Ag": -0.04}, {"Zn": -0.13}]}, "structure": {"cell": {"a": 2.937, "c": 6.476}, "sites": [["Cu", "1a", 0, 0, 0], ["Ag", "1b", 0, 0, 0.5], ["Zn", "2h", 0.5, 0.5, 0.2215]], "relaxed_in": "r²SCAN", "starting_structure": "a calculated one from the Alexandria database", "slab": {"atoms": 20, "thickness_A": 14.7, "surface_cell": {"a": 2.94, "b": 6.48, "gamma": 90.0}}}, "ground_state": {"method": "r²SCAN", "program": "dft", "energy_above_hull_meV_per_atom": 24, "magnetic_order": "none"}, "notes_on_the_results": {"notes": ["The cut breaks 21.0 Ag–Zn (2.75 Å), 21.0 Cu–Zn (2.52 Å), 10.5 Zn–Zn (2.94 Å), 5.3 Ag–Ag (2.94 Å) and 5.3 Cu–Cu (2.94 Å) bonds per nm², for the two new faces together.", "Another cut of this face gives 1.36 J/m²."]}, "run_times": {"this_property": ["The learned potential PET-OMat, first guess at the structure, which DFT may not use (4 atoms): 8 s on 4 vCPUs (Intel Xeon).", "The learned potential PET-OMat, screening and relaxations of candidate slabs, 3 runs (at most 112 atoms): from 31 s (1 face) to 1.9 min (14 faces) on 16 vCPUs, summing to 3.2 min.", "r²SCAN relaxation in a fixed cell (28 atoms, 65 k-points, cell with vacuum, 5 steps): 86 s on 4 vCPUs (Intel Xeon 6975P-C).", "r²SCAN single point, 3 runs: from 6 s (4 atoms, 3,971 k-points) to 80 s (28 atoms, 133 k-points, cell with vacuum) on 4 vCPUs (AMD EPYC), summing to 1.8 min.", "r²SCAN relaxation in a fixed cell (8 atoms, 169 k-points, cell with vacuum, 5 steps): 16 s on 4 vCPUs (Intel Xeon).", "r²SCAN relaxation in a fixed cell, 3 runs (cell with vacuum): from 18 s (16 atoms, 91 k-points, 4 steps) to 34 s (20 atoms, 78 k-points, 4 steps) on 16 vCPUs, summing to 77 s.", "r²SCAN single point, 3 runs: from 19 s (8 atoms, 361 k-points, cell with vacuum) to 31 s (8 atoms, 2,185 k-points) on 4 vCPUs (Intel Xeon), summing to 69 s.", "r²SCAN single point, 4 runs: from 12 s (16 atoms, 190 k-points, cell with vacuum) to 41 s (40 atoms, 95 k-points, cell with vacuum) on 16 vCPUs, summing to 94 s.", "Together these used 1.9 vCPU-hours.", "These runs were for 5 cuts of its faces together."]}}